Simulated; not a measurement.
{"formula": "La2SiO5", "space_group": "P2_1/c", "property": "phonon spectrum", "method": {"name": "harmonic phonons by finite displacements in r²SCAN", "program": "The DFT code for the forces and phonopy 4.13 for the interpolation, with our own scripts for the force constants and sums", "known_error": "In our tests of r²SCAN on insulators without moments, the highest optical frequency at Γ, without any longitudinal shift, was typically 1.3% from the measured one (91 crystals) and the entropy at 298 K 1.2% (62), with nine in ten within about 6 and 4%, but one soft polar mode was 30% too low."}, "notes": ["The force constants are from frozen waves at 8 distinct wavevectors, on a superlattice that is at least 14 Å across.", "The LO–TO splitting is from Born charges and ε∞ found by perturbation theory with r²SCAN.", "The optical frequencies at Γ are without the shift of the longitudinal modes.", "The sums over the modes are given whether or not the crystal survives to each temperature, and leave out anharmonicity and thermal expansion.", "An instability between the calculated wavevectors could be missed, as could a weak one to a uniform strain.", "The Debye temperature is that of a Debye spectrum with the same mean frequency, and can lie far from the usual one, which rests on the sound waves.", "The dispersion's lines are in the reciprocal axes of the conventional cell, and run from Γ up to the wave that doubles the primitive cell. A point with * is interpolated, which is least sure for the lowest branches, and can make a real mode imaginary. At ζ = 0 the longitudinal modes have their shift for that direction. Only the lowest and the highest modes are listed, and … stands for the rest.", "Wavevectors q are in the reciprocal axes of the conventional cell.", "The remaining notes are on the crystal's structure and ground state.", "The gap in r²SCAN is typically 20 to 30% too narrow, by our tests."], "caution": "The crystal's structure or ground state is in some doubt; see the notes after the results.", "values": {"has_imaginary_modes": false, "highest_frequency_cm-1": 1024, "optical_frequencies_at_gamma_cm-1": [83, 88, 89, 90, 93, 98, 103, 103, 105, 111, 115, 136, 138, 141, 147, 148, 151, 152, 157, 164, 168, 170, 174, 177, 183, 183, 189, 189, 198, 210, 210, 211, 216, 222, 223, 227, 237, 238, 239, 242, 244, 255, 259, 259, 265, 292, 299, 304, 313, 321, 323, 333, 337, 352, 365, 367, 378, 381, 407, 407, 408, 414, 454, 457, 458, 473, 476, 477, 512, 514, 514, 520, 521, 540, 541, 552, 552, 837, 841, 842, 845, 850, 850, 854, 858, 884, 895, 897, 906, 966, 980, 990, 995], "highest_longitudinal_frequency_at_gamma_cm-1": 1023, "frequencies_at_zone_boundary_cm-1": {"q = (1/2, 1/2, 0)": [36, 36, 75, 75, 80, 80, 94, 94, 96, 96, 114, 114, 119, 119, 119, 119, 139, 139, 152, 152, 156, 156, 168, 168, 172, 172, 180, 180, 187, 187, 193, 193, 208, 208, 212, 212, 220, 220, 238, 238, 248, 248, 253, 253, 259, 259, 264, 264, 303, 303, 320, 320, 329, 329, 338, 338, 357, 357, 373, 373, 391, 391, 406, 406, 445, 445, 457, 457, 476, 476, 506, 506, 510, 510, 530, 530, 543, 543, 559, 559, 840, 840, 848, 848, 848, 848, 858, 858, 893, 893, 904, 904, 966, 966, 1020, 1020], "q = (1/2, 0, 0)": [53, 59, 64, 65, 83, 88, 89, 99, 107, 108, 108, 111, 112, 116, 129, 137, 138, 138, 144, 144, 144, 148, 160, 162, 168, 172, 179, 182, 185, 192, 192, 193, 200, 201, 221, 225, 226, 228, 232, 239, 240, 247, 247, 251, 256, 259, 284, 287, 293, 305, 308, 311, 315, 324, 338, 349, 350, 358, 368, 396, 399, 410, 410, 422, 435, 443, 444, 453, 474, 476, 493, 505, 522, 523, 528, 531, 535, 543, 549, 556, 839, 840, 844, 845, 848, 849, 854, 860, 886, 891, 913, 931, 967, 978, 993, 1024], "q = (0, 1/2, 1/2)": [56, 56, 61, 61, 78, 78, 92, 92, 104, 104, 112, 112, 114, 114, 130, 130, 149, 149, 150, 150, 160, 160, 164, 164, 172, 172, 182, 182, 197, 197, 200, 200, 204, 204, 213, 213, 226, 226, 235, 235, 238, 238, 256, 256, 257, 257, 265, 265, 300, 300, 307, 307, 336, 336, 341, 341, 359, 359, 369, 369, 397, 397, 397, 397, 448, 448, 454, 454, 476, 476, 506, 506, 513, 513, 527, 527, 547, 547, 553, 553, 848, 848, 848, 848, 854, 854, 861, 861, 897, 897, 897, 897, 970, 970, 1002, 1002], "q = (0, 1/2, 0)": [59, 59, 67, 67, 74, 74, 90, 90, 100, 100, 106, 106, 115, 115, 132, 132, 139, 139, 146, 146, 160, 160, 171, 171, 171, 171, 182, 182, 188, 188, 199, 199, 208, 208, 213, 213, 224, 224, 226, 226, 238, 238, 251, 251, 265, 265, 274, 274, 302, 302, 315, 315, 333, 333, 335, 335, 366, 366, 370, 370, 402, 402, 407, 407, 440, 440, 454, 454, 470, 470, 491, 491, 521, 521, 541, 541, 543, 543, 548, 548, 841, 841, 846, 846, 848, 848, 857, 857, 897, 897, 904, 904, 972, 972, 1012, 1012], "q = (1/2, 0, 1/2)": [63, 63, 72, 72, 88, 88, 93, 93, 99, 99, 109, 109, 117, 117, 135, 135, 145, 145, 149, 149, 154, 154, 157, 157, 176, 176, 180, 180, 188, 188, 199, 199, 204, 204, 215, 215, 221, 221, 232, 232, 239, 239, 250, 250, 260, 260, 268, 268, 303, 303, 314, 314, 330, 330, 340, 340, 355, 355, 386, 386, 397, 397, 415, 415, 431, 431, 443, 443, 481, 481, 508, 508, 515, 515, 526, 526, 537, 537, 559, 559, 846, 846, 848, 848, 853, 853, 877, 877, 889, 889, 902, 902, 983, 983, 985, 985], "q = (1/2, 1/2, 1/2)": [65, 65, 67, 67, 87, 87, 89, 89, 103, 103, 109, 109, 118, 118, 135, 135, 145, 145, 147, 147, 160, 160, 166, 166, 167, 167, 183, 183, 191, 191, 195, 195, 210, 210, 212, 212, 225, 225, 225, 225, 242, 242, 251, 251, 266, 266, 268, 268, 299, 299, 306, 306, 336, 336, 345, 345, 351, 351, 374, 374, 403, 403, 415, 415, 430, 430, 441, 441, 486, 486, 492, 492, 528, 528, 531, 531, 537, 537, 557, 557, 847, 847, 847, 847, 856, 856, 860, 860, 898, 898, 901, 901, 966, 966, 1004, 1004], "q = (0, 0, 1/2)": [74, 74, 76, 76, 89, 89, 94, 94, 103, 103, 110, 110, 126, 126, 130, 130, 142, 142, 147, 147, 155, 155, 157, 157, 166, 166, 179, 179, 195, 195, 199, 199, 205, 205, 211, 211, 224, 224, 228, 228, 235, 235, 245, 245, 266, 266, 269, 269, 300, 300, 311, 311, 327, 327, 349, 349, 365, 365, 380, 380, 391, 391, 410, 410, 436, 436, 452, 452, 481, 481, 494, 494, 524, 524, 528, 528, 544, 544, 551, 551, 845, 845, 848, 848, 858, 858, 862, 862, 891, 891, 917, 917, 977, 977, 984, 984]}, "dispersion_cm-1": {"(ζ, 0, 0)": {"ζ = 0": [0, 0, 0, 83, 88, 89, 90, 93, 98, 103, 103, 105, 111, 115, 136, 138, 141, "…", 940, 966, 980, 990, 1024], "ζ = 1/4*": [31, 33, 51, 80, 82, 90, 92, 94, 95, 104, 106, 109, 112, 116, 137, "…", 936, 966, 979, 991, 1024], "ζ = 1/2": [53, 59, 64, 65, 83, 88, 89, 99, 107, 108, 108, 111, 112, 116, 129, "…", 931, 967, 978, 993, 1024]}, "(0, ζ, 0)": {"ζ = 0": [0, 0, 0, 83, 88, 89, 90, 93, 99, 103, 103, 105, 111, 116, 136, 138, 143, "…", 907, 980, 990, 995, 1008], "ζ = 1/4*": [34, 39, 39, 83, 86, 88, 91, 94, 97, 99, 104, 105, 108, 118, 123, "…", 907, 974, 981, 1004, 1012], "ζ = 1/2": [59, 59, 67, 67, 74, 74, 90, 90, 100, 100, 106, 106, 115, 115, 132, 132, 139, 139, 146, 146, 160, 160, 171, 171, 171, 171, 182, 182, 188, 188, "…", 857, 857, 897, 897, 904, 904, 972, 972, 1012, 1012]}, "(0, 0, ζ)": {"ζ = 0": [0, 0, 0, 83, 88, 89, 91, 93, 98, 103, 103, 105, 113, 115, 136, 138, 141, "…", 940, 966, 980, 990, 996], "ζ = 1/4*": [43, 43, 79, 84, 86, 91, 92, 96, 96, 104, 104, 108, 110, 123, 124, "…", 933, 968, 981, 987, 991], "ζ = 1/2": [74, 74, 76, 76, 89, 89, 94, 94, 103, 103, 110, 110, 126, 126, 130, 130, 142, 142, 147, 147, 155, 155, 157, 157, 166, 166, 179, 179, 195, 195, "…", 862, 862, 891, 891, 917, 917, 977, 977, 984, 984]}}, "density_of_states": {"bin_width_cm-1": 100, "percent_of_modes": [9, 24, 18, 13, 10, 9, 0, 0, 11, 5, 1]}, "mean_frequency_cm-1": 375, "mean_frequency_by_element_cm-1": {"La": 138, "Si": 586, "O": 428}, "debye_temperature_of_the_mean_frequency_K": 720, "widest_gap_cm-1": 277, "branch_groups": [{"branches": 68, "range_cm-1": [0, 464], "kinetic_energy_percent": {"O": 58, "La": 35}}, {"branches": 12, "range_cm-1": [470, 560], "kinetic_energy_percent": {"O": 79, "Si": 20}}, {"branches": 12, "range_cm-1": [837, 949], "kinetic_energy_percent": {"O": 72, "Si": 28}}, {"branches": 4, "range_cm-1": [964, 1024], "kinetic_energy_percent": {"O": 56, "Si": 44}}], "zero_point_energy_meV_per_atom": 69.8, "vibrational_free_energy_meV_per_atom": {"50 K": 70, "100 K": 68, "200 K": 58, "298 K": 40, "600 K": -50, "1000 K": -224}, "vibrational_entropy_J_per_K_mol_atoms": {"50 K": 1.5, "100 K": 5.6, "200 K": 14.0, "298 K": 20.8, "600 K": 35.4, "1000 K": 47.4}, "isochoric_heat_capacity_J_per_K_mol_atoms": {"50 K": 3.4, "100 K": 8.7, "200 K": 15.3, "298 K": 18.7, "600 K": 22.8, "1000 K": 24.1}, "isochoric_specific_heat_at_298_K_J_per_g_K": 0.388, "mean_on_site_force_constant_N_per_m": {"La": 195, "Si": 728, "O": 231}, "rms_displacement_along_one_axis_at_298_K_Å": {"La": 0.073, "Si": 0.07, "O": 0.093}, "rms_displacement_along_one_axis_at_0_K_Å": {"La": 0.033, "Si": 0.041, "O": 0.059}, "rms_displacement_by_axis_at_298_K_Å": {"La": {"a": 0.074, "b": 0.08, "c": 0.065}, "Si": {"a": 0.065, "b": 0.078, "c": 0.067}, "O": {"a": 0.092, "b": 0.098, "c": 0.09}}}, "structure": {"cell": {"a": 9.307, "b": 7.591, "c": 7.023, "beta": 108.86}, "sites": [["La", "4e", 0.0106, 0.125, 0.233], ["La", "4e", 0.3895, 0.1566, 0.0947], ["Si", "4e", 0.299, 0.5755, 0.0421], ["O", "4e", 0.112, 0.1269, 0.9531], ["O", "4e", 0.1207, 0.6313, 0.9944], ["O", "4e", 0.2916, 0.0725, 0.3674], ["O", "4e", 0.3656, 0.0372, 0.7515], ["O", "4e", 0.4087, 0.7412, 0.0529]], "relaxed_in": "r²SCAN", "starting_structure": "a calculated one from the Materials Project"}, "ground_state": {"method": "r²SCAN", "program": "dft", "energy_above_hull_meV_per_atom": 0, "magnetic_order": "none"}, "notes_on_the_results": {"notes": ["The zone's boundary is listed only where a wave doubles the cell. The softest mode there has 75% of its kinetic energy on La and 19% on O. La moves furthest.", "The remaining notes are on the crystal's structure and ground state.", "Learned potentials relaxed some other structures of this formula and put them higher, and DFT didn't calculate them, so one may still be lower."]}, "run_times": {"this_property": ["r²SCAN single point (32 atoms, 32 k-points): 29 s on 4 vCPUs (AMD EPYC).", "r²SCAN single point, 216 runs: from 14 s (32 atoms, 32 k-points) to 2.1 min (64 atoms, 16 k-points) on 16 vCPUs, summing to 1.9 h.", "r²SCAN DFPT permittivity and Born charges with their ground state (32 atoms, 24 k-points, further k-points of its own for the field's response): 19 s on 16 vCPUs (AMD EPYC).", "phonopy, phonon spectrum and thermal properties from given force constants (32 atoms): 10 s on 4 vCPUs (AMD EPYC).", "phonopy, phonon density of states from given force constants (32 atoms): 4 s on 4 vCPUs (AMD EPYC).", "phonopy, phonon dispersion from given force constants (32 atoms): 2 s on 4 vCPUs (AMD EPYC).", "Together these used 31 vCPU-hours."]}}